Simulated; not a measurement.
{"formula": "U4PdGa12", "space_group": "Im-3m", "property": "orbital make-up of the electronic states", "method": {"name": "r²SCAN, with Löwdin's projections of the states", "program": "our DFT code", "known_error": "In our tests on 61 crystals, our DFT code and VASP agreed within 0.05 eV on a centre and 1 point on a share nine times in ten, but another choice of orbitals often changes a share by 10 to 60% of itself, and typically moves a centre by 0.1 eV, or by 0.3 for an early metal's d and 0.7 for a metal's p."}, "notes": ["Our DFT code projects the states on free atoms' orbitals, made orthogonal by Löwdin's method, and our own script averages over energy, so counts and shares are approximate.", "A shell's centre is the mean energy of the middle 80% of its filled states, over all its element's atoms, and its marks are the means around their 10% and 90% points. Its count includes its share of the bonds, so a formally empty shell has one too.", "Energies are from the Fermi level, and states are counted down to −12 eV, or −17 for U 6d, Ga 4s and Ga 4p. A shell may have gaps between its marks, so its centre is a mean and needn't be a level. Weight in a distant band can pull a mark far out, and the centre too.", "In reality the 5f states of U are much changed by spin–orbit coupling and by correlation, which are left out, so their figures are only a rough guide.", "Densities of states are of both spins, and are converged to about 5%, except beside narrow peaks and in dips. Those at the Fermi level are averaged over about 0.1 eV, so beside a steep edge they take in its tail.", "The rest of the states lies in shells that aren't named, such as most elements' outer s, or in no orbital, as between the atoms. Most metals' empty p shells aren't projected on, so their neighbours' counts and shares take in part of that weight.", "The d shell of U is wide enough to take in part of the neighbours' states, so its weight in the filled states and at the Fermi level can be too high.", "The remaining notes are on the crystal's structure and ground state.", "A partly filled 5f shell has several states in r²SCAN, and a calculation can end in one that is up to 0.1 eV per atom above the lowest, with another gap and another ranking of the magnetic orders. In our tests, r²SCAN's volumes for metals with moments on uranium ran from 4% too small to 7% too large.", "DFT can miss strong correlation in the 5f bands of uranium, so the real states at the Fermi level may be quite different.", "r²SCAN can give a metal moments that are too large, or that the real one lacks, and can choose the wrong order."], "caution": "The crystal's structure or ground state is in some doubt; see the notes after the results.", "values": {"filled_shells": {"U 6d": {"electrons_per_atom": 3.0, "centre_eV": -3.13, "lower_mark_eV": -7.3, "upper_mark_eV": -0.9}, "U 5f": {"electrons_per_atom": 2.9, "centre_eV": -0.92, "lower_mark_eV": -2.0, "upper_mark_eV": -0.4}, "Pd 4d": {"electrons_per_atom": 9.2, "centre_eV": -3.91, "lower_mark_eV": -5.4, "upper_mark_eV": -2.4}, "Ga 4s": {"electrons_per_atom": 1.0, "centre_eV": -6.37, "lower_mark_eV": -9.5, "upper_mark_eV": -2.9}, "Ga 4p": {"electrons_per_atom": 1.8, "centre_eV": -3.26, "lower_mark_eV": -7.9, "upper_mark_eV": -1.0}}, "states_at_the_fermi_level_per_eV_per_atom": 0.34, "mean_states_per_eV_per_atom_in_ranges_from_the_fermi_level": {"−1.5 to 0 eV": 0.75, "−0.3 to 0 eV": 0.29, "0 to 0.3 eV": 0.62, "0 to 1.5 eV": 1.03}, "shares_at_the_fermi_level_percent": {"U 5f": 46, "Ga 4p": 23, "U 6d": 22, "Ga 4s": 5, "Pd 4d": 2, "the rest": 3}, "states_at_the_fermi_level_per_eV_per_atom_of_its_element": {"U 6d": 0.31, "U 5f": 0.66, "Pd 4d": 0.12, "Ga 4s": 0.022, "Ga 4p": 0.11}}, "structure": {"cell": {"a": 8.615}, "sites": [["U", "8c", 0.25, 0.25, 0.25], ["Pd", "2a", 0, 0, 0], ["Ga", "12d", 0.25, 0, 0.5], ["Ga", "12e", 0.2947, 0, 0]], "relaxed_in": "r²SCAN", "starting_structure": "a calculated one from the Materials Project"}, "ground_state": {"method": "r²SCAN", "program": "our DFT code", "energy_above_hull_meV_per_atom": 0, "magnetic_order": "antiferromagnetic"}, "notes_on_the_results": {"notes": ["Within 1.5 eV of the Fermi level the density of states, per eV and atom and averaged over about 0.1 eV, is highest (1.64) at +1.15 eV. Within 1.5 eV of the Fermi level it is lowest (0.29) at −0.10 eV.", "The remaining notes are on the crystal's structure and ground state.", "The ground state's moments on uranium are the spins alone, without the orbital moments that spin–orbit coupling brings. The real moments on uranium, and their order, may be quite different, and in many such metals they vanish."]}, "run_times": {"this_property": ["Our DFT code, r²SCAN single point with density of states (34 atoms, 4×4×4 k-mesh, 8×8×8 k-mesh for the density of states, spin-polarised): 1.7 min on 16 vCPUs (AMD EPYC)."]}}